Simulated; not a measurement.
{"formula": "CrCo2Pt3", "space_group": "Cmmm", "property": "electric field gradients and quadrupole couplings", "method": {"name": "r²SCAN", "program": "dft", "known_error": "These runs use the DFT code's usual PAW data, as the ground state did."}, "notes": ["The gradients are for atoms at rest. Vzz is the tensor's principal value of largest size. A coupling is the size of eQVzz/h, for the isotope's tabulated quadrupole moment Q (Stone, IAEA, INDC(NDS)-0833, 2021). A site's number counts its element's sites in the structure's order.", "Spin–orbit coupling is left out, which can move the gradients at and beside Pt. In our tests it moved some heavy elements' by next to nothing, and Bi's in Bi₂Se₃ by over half.", "The remaining notes are on the crystal's structure and ground state.", "r²SCAN puts the magnetic metals Cr, Fe and Co too low in energy beside many of their compounds, so one that has been made can seem unstable, most of all where that element is among its competing phases.", "A non-collinear magnetic order, of which none was calculated, may be lower.", "r²SCAN can give a metal moments that are too large, or that the real one lacks, and can choose the wrong order."], "caution": "Some of these results are doubtful; see the notes after them.", "values": {"sites": {"Cr": {"Vzz_1e21_V_per_m2": 1.2, "asymmetry": 0.67, "isotope": "53Cr", "quadrupole_coupling_size_MHz": 4.34, "highest_NQR_line_MHz": 2.33}, "Co1": {"Vzz_1e21_V_per_m2": -4.04, "asymmetry": 0.45, "isotope": "59Co", "quadrupole_coupling_size_MHz": 41.0, "highest_NQR_line_MHz": 8.61}, "Co2": {"Vzz_1e21_V_per_m2": -3.58, "asymmetry": 0.03, "isotope": "59Co", "quadrupole_coupling_size_MHz": 36.4, "highest_NQR_line_MHz": 7.79}, "Co3": {"Vzz_1e21_V_per_m2": 3.8, "asymmetry": 0.15, "isotope": "59Co", "quadrupole_coupling_size_MHz": 38.6, "highest_NQR_line_MHz": 8.25}, "Pt1": {"Vzz_1e21_V_per_m2": 7.14, "asymmetry": 0.27, "Vzz_axis": "along c"}, "Pt2": {"Vzz_1e21_V_per_m2": 9.25, "asymmetry": 0.26}}}, "structure": {"cell": {"a": 3.861, "b": 11.527, "c": 7.439}, "sites": [["Cr", "4i", 0, 0.3349, 0], ["Co", "2a", 0, 0, 0], ["Co", "2d", 0, 0, 0.5], ["Co", "4j", 0, 0.3316, 0.5], ["Pt", "4l", 0, 0.5, 0.2548], ["Pt", "8n", 0, 0.1659, 0.2529]], "relaxed_in": "r²SCAN", "starting_structure": "a calculated one from the Alexandria database"}, "ground_state": {"method": "r²SCAN", "program": "dft", "energy_above_hull_meV_per_atom": 44, "magnetic_order": "ferrimagnetic"}, "notes_on_the_results": {"notes": ["By Löwdin's projections in the DFT code, Pt1's d orbitals hold 9.02 electrons, and dxy + dx²−y² − (dxz + dyz)/2 − dz² is −0.08, with z along the axis of Vzz; Pt2's d orbitals hold 9.02 electrons, and dxy + dx²−y² − (dxz + dyz)/2 − dz² is −0.05, with z along the axis of Vzz. These counts move charge from anions to cations, so they compare only between sites with like neighbours, and to about 0.03 electron. A positive imbalance makes Vzz more positive, but uneven p orbitals, which aren't counted, often outweigh it.", "The gradient at Pt1 and Pt2 is what is left of large parts that cancel.", "At Cr, Co1, Co2 and Co3, a coarser mesh of k-points may change the gradient by up to a quarter, or by 0.04 × 10²¹ V/m² where it is small.", "We haven't compared a gradient at Pt1 and Pt2 with measurement, so the known error doesn't cover it.", "The gradients are those of the magnetic state, whose order, uneven filling of the orbitals or slight distortion can give a site a gradient or an asymmetry that the structure's symmetry forbids. Where it makes a site's atoms differ, the largest is given. Vzz runs from +7.47 to +9.25 at Pt2, from +0.22 to +1.20 at Cr and from −3.31 to +3.80 at Co3. An NQR line leaves out the hyperfine field of that order, which would split it.", "The remaining notes are on the crystal's structure and ground state.", "In its magnetic order, a distortion shifts atoms by up to 0.02 Å, which is averaged out in the structure that is given."]}, "run_times": {"this_property": ["r²SCAN single point with electric field gradients (12 atoms, 1,152 k-points, spin-polarised): 4.2 min on 16 vCPUs (Intel Xeon).", "r²SCAN single point with electric field gradients on a coarser k-mesh as a check (12 atoms, 540 k-points, spin-polarised): 6.0 min on 4 vCPUs (Intel Xeon).", "r²SCAN single point (12 atoms, 540 k-points, spin-polarised): 14 min on 16 vCPUs (Intel Xeon).", "Together these used 5.3 vCPU-hours."]}}